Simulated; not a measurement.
{"formula": "Sr2Cu4SnGe3", "space_group": "P-4m2", "property": "orbital make-up of the electronic states", "method": {"name": "r²SCAN, with Löwdin's projections of the states", "program": "our DFT code", "known_error": "In our tests on 61 crystals, our DFT code and VASP agreed within 0.05 eV on a centre and 1 point on a share nine times in ten, but another choice of orbitals often changes a share by 10 to 60% of itself, and typically moves a centre by 0.1 eV, or by 0.3 for an early metal's d and 0.7 for a metal's p."}, "notes": ["Our DFT code projects the states on free atoms' orbitals, made orthogonal by Löwdin's method, and our own script averages over energy, so counts and shares are approximate.", "A shell's centre is the mean energy of the middle 80% of its filled states, over all its element's atoms, and its marks are the means around their 10% and 90% points. Its count includes its share of the bonds, so a formally empty shell has one too.", "Energies are from the Fermi level, and states are counted down to −12 eV, or −17 for Sn 5s, Sn 5p, Ge 4s and Ge 4p. A shell may have gaps between its marks, so its centre is a mean and needn't be a level. Weight in a distant band can pull a mark far out, and the centre too.", "Densities of states are of both spins, and are converged to about 5%, except beside narrow peaks and in dips. Those at the Fermi level are averaged over about 0.1 eV, so beside a steep edge they take in its tail.", "The rest of the states lies in shells that aren't named, such as most elements' outer s, or in no orbital, as between the atoms. Most metals' empty p shells aren't projected on, so their neighbours' counts and shares take in part of that weight.", "The empty d shell of Sr is projected on for the shares, and not for the counts.", "The d shell of Sr is wide enough to take in part of the neighbours' states, so its weight at the Fermi level can be too high.", "These states are calculated without spin–orbit coupling, which would split Sn 5p."], "values": {"filled_shells": {"Cu 3d": {"electrons_per_atom": 9.7, "centre_eV": -3.25, "lower_mark_eV": -4.0, "upper_mark_eV": -2.3}, "Sn 5s": {"electrons_per_atom": 1.5, "centre_eV": -7.41, "lower_mark_eV": -10.5, "upper_mark_eV": -2.1}, "Sn 5p": {"electrons_per_atom": 3.0, "centre_eV": -3.11, "lower_mark_eV": -7.5, "upper_mark_eV": -0.6}, "Ge 4s": {"electrons_per_atom": 1.6, "centre_eV": -8.47, "lower_mark_eV": -10.2, "upper_mark_eV": -2.9}, "Ge 4p": {"electrons_per_atom": 3.5, "centre_eV": -2.7, "lower_mark_eV": -5.3, "upper_mark_eV": -0.5}}, "states_at_the_fermi_level_per_eV_per_atom": 0.37, "mean_states_per_eV_per_atom_in_ranges_from_the_fermi_level": {"−1.5 to 0 eV": 0.47, "−0.3 to 0 eV": 0.41, "0 to 0.3 eV": 0.38, "0 to 1.5 eV": 0.28}, "shares_at_the_fermi_level_percent": {"Ge 4p": 42, "Sr 4d": 18, "Cu 3d": 15, "Sn 5p": 10, "Ge 4s": 4, "Sn 5s": 2, "the rest": 9}, "states_at_the_fermi_level_per_eV_per_atom_of_its_element": {"Sr 4d": 0.34, "Cu 3d": 0.14, "Sn 5s": 0.076, "Sn 5p": 0.36, "Ge 4s": 0.049, "Ge 4p": 0.52}}, "structure": {"cell": {"a": 4.3, "c": 10.42}, "sites": [["Sr", "2g", 0, 0.5, 0.2366], ["Cu", "1a", 0, 0, 0], ["Cu", "1b", 0.5, 0.5, 0], ["Cu", "2g", 0, 0.5, 0.643], ["Sn", "1c", 0.5, 0.5, 0.5], ["Ge", "1d", 0, 0, 0.5], ["Ge", "2g", 0, 0.5, 0.8794]], "relaxed_in": "r²SCAN", "starting_structure": "a calculated one from the Alexandria database"}, "ground_state": {"method": "r²SCAN", "program": "our DFT code", "energy_above_hull_meV_per_atom": 46, "magnetic_order": "none"}, "notes_on_the_results": {"notes": ["Within 1.5 eV of the Fermi level the density of states, per eV and atom and averaged over about 0.1 eV, is highest (0.52) at −1.30 eV. Within 1.5 eV of the Fermi level it is lowest (0.17) at +1.15 eV."]}, "run_times": {"this_property": ["Our DFT code, r²SCAN single point with density of states, 2 runs (10 atoms, 256 k-points, 1,575-point k-mesh for the density of states): 31 to 42 s each on 16 vCPUs (AMD EPYC).", "Of these, the runs added for the analysis of the shells (methods run: r²SCAN) used 8.3 vCPU-minutes.", "Of these, the runs added for the analysis of the Fermi level (methods run: r²SCAN) used 11 vCPU-minutes.", "A calculation may also rest on runs that weren't added for it."]}}